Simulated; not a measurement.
{"formula": "Sr2(NO3)(OH)3", "space_group": "P-62m", "property": "point defect", "of": {"defect": "interstitial Sr"}, "method": {"name": "r²SCAN supercell at one k-point, searched from several starting structures in PBEsol, relaxed in VASP, given its energies by single points in our DFT code, corrected for its size, and set against HSE06's band edges", "program": "VASP 6.6.1 for the supercells' structures, with our DFT code for their energies, our DFT code for the band edges and the permittivity, our DFT code for the search for higher spins, and pydefect 0.10.1 for the correction", "known_error": "This sort of defect wasn't checked systematically, but donors' levels deeper than 0.1 eV were 0.4 eV from measured ones on average, and anion vacancies' 0.6 eV; formation energies were 0.5 eV off for Schottky and Frenkel pairs, nearly all in halides, and a like calculation of neutral oxygen vacancies was 0.8 eV off. All those tests but the oxygen vacancies' had VASP's energies for the supercells, and not our DFT code's. For those energies the cells weren't relaxed again in our DFT code, which would usually change the energies only slightly. A capture's relaxation and emission peak are more sensitive to that."}, "notes": ["Charges from +2 to −2 were calculated, in a supercell of 72 atoms whose images lie 9.7 Å apart. There, at one mean-value k-point, away from Γ, VASP relaxed eleven defect structures with PBEsol, and then, with r²SCAN, the best at each charge that the defect held. A relaxation stops, often at its first step in the second functional, once it is predicted to gain under 4 meV more in the first or 8 meV in the second, and that gain is counted. One that runs out of steps may have up to 50 meV left. The size correction (after Kumagai and Oba) uses a static permittivity of 7.8 to 8.8 by axis.", "The remaining notes are on the crystal's structure and ground state.", "The gap in r²SCAN is typically 20 to 30% too narrow, by our tests."], "caution": "Some of these results are doubtful; see the notes after them.", "values": {"host_band_gap_eV": 4.74, "stable_charges": [2, 1, 0], "further_charges_may_be_stable": true, "transition_levels": [{"charges": "+2/+1", "above_valence_band_eV": 2.38, "below_conduction_band_eV": 2.36}, {"charges": "+1/0", "above_valence_band_eV": 2.99, "below_conduction_band_eV": 1.75}], "formation_energy_with_fermi_level_at_valence_band_top_eV": {"+2": -1.43, "+1": 0.95, "0": 3.94}, "formation_energy_with_fermi_level_in_mid_gap_eV": 3.31, "growth_for_these_energies": {"chemical_potentials_from_elements_at_0_K_eV": {"Sr": -5.34}, "in_equilibrium_with": ["N₂ gas at 1000 K and 1 bar", "solid Sr(OH)₂ from the Materials Project", "solid SrO from the Materials Project"]}, "unpaired_electrons": {"+2": 0, "+1": 1, "0": 2}, "capture_of_a_carrier": {"charge_before": 1, "captures": "hole", "zero_phonon_line_eV": 2.38, "relaxation_energy_eV": null, "mean_phonon_energy_meV": null, "huang_rhys_factor": null, "classical_barrier_to_nonradiative_capture_eV": null, "emission_peak_if_radiative_eV": null, "emission_width_at_300_K_eV": null}}, "structure": {"cell": {"a": 6.596, "c": 3.555}, "sites": [["Sr", "2c", "1/3", "2/3", 0], ["N", "1a", 0, 0, 0], ["H", "3g", 0.3082, 0, 0.5], ["O", "3f", 0.8102, 0, 0], ["O", "3g", 0.4543, 0, 0.5]], "relaxed_in": "r²SCAN", "starting_structure": "a measured one from the Crystallography Open Database"}, "ground_state": {"method": "r²SCAN", "program": "our DFT code", "energy_above_hull_meV_per_atom": 0, "magnetic_order": "none"}, "notes_on_the_results": {"notes": ["Aligned by the mean electrostatic potential, HSE06's valence-band top lies 0.85 eV below r²SCAN's, and its conduction-band bottom 0.59 eV above r²SCAN's, whose gap is 3.30 eV with the supercell's settings. Unless it is said below, a deep level stays put while those edges move, so its depth changes by that edge's shift.", "The formation energies and levels are from single points in our DFT code with r²SCAN, at the same k-point, on the structures that VASP relaxed: the perfect cell's and the defect's at charges of +2, +1, 0, −1 and −2. The elements' energies are our DFT code's too, as the chemical potentials are. The structures, the spins, the orbitals that decide which states count and the relaxation that follows a capture are VASP's. So are r²SCAN's own gap and band edges above, and the energy by which the perfect crystal traps a carrier, which therefore compares only roughly with the energies here.", "At a charge of +2, it has 7 O at 2.26 to 2.74 Å, 1 N at 2.50 Å and 2 H at 2.55 Å, and one O atom has moved 1.9 Å away from it. At a charge of +1, with one unpaired electron and 96% of the atoms' spin on one N and three O, it has 7 O at 2.33 to 2.61 Å, 2 H at 2.43 Å and 2 N at 2.54 to 2.71 Å, and one O atom has moved 1.1 Å away from it. At a charge of 0, with two unpaired electrons and 80% of the atoms' spin on two N and four O, it has 2 H at 2.34 Å, 9 O at 2.45 to 2.62 Å and 2 N at 2.57 Å, and 2 O atoms have moved 0.8 Å away from it. At a charge of −1, with one unpaired electron and 78% of the atoms' spin on one N and two O, it has 2 H at 2.21 Å, 9 O at 2.44 to 2.58 Å and 2 N at 2.56 to 2.67 Å, and one O atom has moved 1.0 Å away from it. At a charge of −2, it has 2 H at 2.23 Å, 9 O at 2.43 to 2.66 Å and 2 N at 2.63 to 2.73 Å, and one O atom has moved 1.0 Å away from it.", "By these energies the crystal can't form from H₂, N₂ and O₂ at 1000 K and 1 bar (−0.71 eV for H, −1.03 eV for N and −1.10 eV for O), so the growth that needs the least of those gases is taken, whether or not it is the best. From its element at 0 K, whatever else that would form, it costs 5.34 eV less.", "Where a closed shell's last filled and first empty orbitals lay close in energy and were at least partly localised, our DFT code relaxed it in r²SCAN both without spin and as a triplet. For the charge of 0, where they lay 0.69 eV apart, the triplet was then relaxed in VASP too, and there it lies 0.31 eV lower than the closed shell, and so takes its place. No state with opposed spins and no net moment was sought.", "At a charge of +1 the defect can capture a hole from the valence-band top, which frees 2.38 eV. The energy that the atoms then give to phonons is uncertain, since before they move the captured carrier may lie partly in a band, so it isn't given, and nor is what follows from it. Any error in HSE06's gap passes into these energies. The hole is taken from its band's edge, though by this method it first traps itself in this crystal, by 0.91 eV, which would lower the zero-phonon line by as much.", "At a charge of −1 or −2 the defect has more electrons than its kind usually holds. The extra electrons may be trapped on the host's atoms beside it, and no run shows whether they would be lower if trapped far away.", "At a charge of −1, but for the move of the conduction-band bottom to HSE06's, electrons are bound hardly more deeply than in the perfect crystal, if at all, and may lie on the host. So that charge isn't counted. Whether a charge more negative than 0 is stable isn't known, since that turns on an energy that this method can't give.", "These numbers aren't settled, and are only for information. With the Fermi level at the valence-band top, the formation energy came out at 7.85 eV at a charge of −1 and 12.36 eV at −2. Counted from the valence-band top, the runs put the level (0/−1) at 3.91 eV and the level (−1/−2) at 4.51 eV.", "With the Fermi level less than 0.72 eV above the valence-band top its energy is below zero, so it would form until it had pushed the Fermi level back.", "The size correction reaches 1.5 eV, so the energy at a charge of +2 is less sure. Each charge's spin was chosen at a k-point that splits degenerate levels, and in PBEsol unless another came close there or a triplet was run as above, so a higher one may be the true one. Only its likeliest places were calculated, so a lower one may have been missed. Only the nearest neighbours are listed, so longer bonds may be left out. HSE06 often makes so wide a gap too narrow, by a few tenths of an eV or, in the widest, by over 2 eV, so levels may lie further from one edge or both than is given, and one just inside the true gap may be missed. The edges' error also passes into the formation energies of charged states, and of those with a shallow or localised carrier."]}, "run_times": {"this_property": ["Our DFT code, r²SCAN single point (12 atoms, 112 k-points): 6 s on 4 vCPUs (AMD EPYC).", "Our DFT code, HSE06 single point with band energies (12 atoms, 54 k-points, bands at 2 k-points): 23 s on 16 vCPUs (AMD EPYC).", "Our DFT code, r²SCAN single point with band energies (12 atoms, 200 k-points, bands at 4 k-points): 7 s on 4 vCPUs (AMD EPYC).", "Our DFT code, r²SCAN DFPT Γ-point phonons, permittivity and Born charges with their ground state (12 atoms, 112 k-points, further k-points of its own for the field's response): 17 s on 16 vCPUs (AMD EPYC).", "pydefect, finite-size charge corrections, 20 runs: 2 to 4 s each on 4 vCPUs, summing to 52 s.", "Our DFT code, r²SCAN relaxation of a supercell's atoms, to compare its spins, 2 runs (73 atoms, 1 k-point): 2.8 min (4 steps) and 23 min (spin-polarised, 16 steps) on 4 vCPUs (Intel Xeon).", "Our DFT code, r²SCAN single point, 6 runs (1 k-point): from 19 s (73 atoms, charged cell) to 45 s (73 atoms, spin-polarised) on 4 vCPUs (Intel Xeon), summing to 2.9 min.", "Its runs, timed or not, include those on the perfect crystal, and any on an element, but not those behind its hull of competing phases."]}}